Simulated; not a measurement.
{"formula": "NaAg2HCl4", "space_group": "Fmm2", "property": "spin–orbit splittings at the band edges", "method": {"name": "r²SCAN with spin–orbit coupling", "program": "dft", "known_error": "In our tests on 11 semiconductors with no atom heavier than tellurium, r²SCAN's split-off energies were typically 5% under the measured ones (in Carrier and Wei, arXiv:cond-mat/0403409), while its gaps are usually too narrow, and its spin splittings have had only one test against measurement (Sakano et al., arXiv:1205.3005)."}, "notes": ["The bands, and so the gap, were made self-consistent with spin–orbit coupling, with no atom moved.", "Coordinates of k are in the reciprocal axes of the conventional cell.", "The remaining notes are on the crystal's structure and ground state.", "r²SCAN puts Cu's and Ag's filled d levels too high, so such a compound's gap is typically 1 to 2 eV too narrow, and can close."], "values": {"r²SCAN_gap_without_the_coupling_eV": 1.76, "r²SCAN_gap_with_the_coupling_eV": 1.73, "valence_top_at": "zone-boundary point k = (0, 0, 1)", "conduction_bottom_at": "Γ", "valence_spin_splitting_meV": 0, "valence_spin_splitting_coefficient_α_eV_Å": "under 0.05", "conduction_spin_splitting_meV": 0, "conduction_spin_splitting_coefficient_α_eV_Å": "under 0.05"}, "structure": {"cell": {"a": 7.382, "b": 11.622, "c": 8.036}, "sites": [["Na", "4a", 0, 0, 0], ["Ag", "8b", 0.25, 0.25, 0.2381], ["H", "4a", 0, 0, 0.6826], ["Cl", "8c", 0, 0.2363, 0.9865], ["Cl", "8d", 0.2093, 0, 0.7102]], "relaxed_in": "r²SCAN", "starting_structure": "a calculated one from the Alexandria database"}, "ground_state": {"method": "r²SCAN", "program": "dft", "energy_above_hull_meV_per_atom": 50, "magnetic_order": "none"}, "notes_on_the_results": {"notes": ["Without the coupling, neither edge is a threefold level that lies clear of the other bands, so no split-off energy is given.", "Spins at the valence edge: the band's two branches lie within 1 meV of each other. Near the zone-boundary point k = (0, 0, 1) they have no splitting that is linear in k, or one with a coefficient under 0.05 eV Å. The fit gives about 0.022, which is too small to be resolved here.", "Spins at the conduction edge: the band's two branches lie within 1 meV of each other. Near Γ they have no splitting that is linear in k, or one with a coefficient under 0.05 eV Å."]}, "run_times": {"this_property": ["r²SCAN+SOC single point with band energies (8 atoms, 75 k-points, with a search for the band edges over many further k-points): 21 s on 16 vCPUs (Intel Xeon)."]}}